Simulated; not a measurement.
{"formula": "Rb2KOsO4", "space_group": "I4/mmm", "property": "effective masses", "method": {"name": "r²SCAN without spin–orbit coupling or phonons, as the bare bands' conductivity masses, averaged over each edge's carriers at 300 K", "program": "The DFT code and BoltzTraP2 26.3.1"}, "notes": ["A carrier's mass is the harmonic mean over directions.", "The distance to the next band is the least at one k-point, among the states within 0.1 eV of the edge.", "The masses are averaged over magnetic domains.", "Spin–orbit coupling on its heavy atoms can change the masses markedly.", "The moments are held in their order, which a real crystal may have lost at 300 K. Another order, even of nearly the same energy, can halve or double a heavy mass.", "The remaining notes are on the crystal's structure and ground state.", "The magnetic orders were compared without spin–orbit coupling, which is strong on Os, and can change which is lowest.", "r²SCAN can choose the wrong magnetic order, or give one to a crystal that really has none."], "caution": "Some of these results are doubtful; see the notes after them.", "structure": {"cell": {"a": 6.399, "c": 7.545}, "sites": [["Rb", "4d", 0, 0.5, 0.25], ["K", "2a", 0, 0, 0], ["Os", "2b", 0, 0, 0.5], ["O", "8h", 0.2969, 0.2969, 0]], "relaxed_in": "r²SCAN", "starting_structure": "a calculated one, made by putting other elements into a structure from the Materials Project or the Crystallography Open Database and relaxing it with the learned potential PET-OMat"}, "values": {"electron_mass_mₑ": 12, "electron_masses_by_direction_mₑ": {"in the ab plane": 10, "along c": 19}, "electron_density_of_states_mass_mₑ": 8.1, "effective_density_of_conduction_states_at_300_K_per_cm3": 5.8e+20, "distance_to_the_next_conduction_band_of_its_spin_eV": 0.21, "hole_mass_mₑ": 27, "hole_masses_by_direction_mₑ": {"in the ab plane": 28, "along c": 24}, "hole_density_of_states_mass_mₑ": 19, "effective_density_of_valence_states_at_300_K_per_cm3": 2.1e+21, "distance_to_the_next_valence_band_of_its_spin_eV": 1.56}, "ground_state": {"method": "r²SCAN", "program": "dft", "energy_above_hull_meV_per_atom": 0, "magnetic_order": "antiferromagnetic", "kind_of_order_is_decided_in_this_method": false}, "notes_on_the_results": {"notes": ["The gap of these bands, 0.41 eV, is well under HSE06's, 1.77, but HSE06 can overstate the gaps of such compounds, so either may be the nearer.", "The real crystal may be a metal, without these band edges.", "The magnetic cell is twice as large as the crystal's primitive cell. That folds the bands, so the next band can be the same one, brought from another wavevector.", "The remaining notes are on the crystal's structure and ground state.", "The magnetic order is undecided, since the lowest states are too close to rank with confidence.", "The gap depends on the order: in r²SCAN and on the same k-points, another state, with a net moment of 1.0 μB per formula unit, has a gap that is 0.10 eV narrower.", "A distortion to a lower symmetry strains the crystal by up to 0.7% and shifts atoms by up to 0.03 Å, which is averaged out in the structure that is given.", "Without a U, the gap in r²SCAN of a compound with moments on an open d shell can be several times too narrow."], "on_the_method": {"known_error": "We have no test on magnets or on bands as narrow as its electrons' and holes', whose masses depend strongly on the functional, and whose real carriers often hop as small polarons."}}, "run_times": {"this_property": ["r²SCAN single point with band energies, 5 runs (16 atoms, 144 k-points, spin-polarised): from 9 s (bands at 42 k-points) to 68 s (bands at 320 k-points) on 16 vCPUs, summing to 2.8 min.", "BoltzTraP2, band interpolation and Boltzmann transport (16 atoms, 8 bands, 96 irreducible k-points): 4 s on 4 vCPUs (Intel Xeon).", "Together these used 46 vCPU-minutes."]}}